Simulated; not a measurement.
{"series": "Loss of acac from M(acac)(C2H4)2 as a radical, in the gas", "what_changes": "the central atom, M", "about": "These values are gathered from the members' own records, and the series may have further members that aren't given here. A pair of members is compared in the methods that have both. The methods disagree on it if two put it in opposite orders, each by more than any stated margin, and it's otherwise too close to tell if one is within that margin. Signs are counted likewise. A percentage is null where the mean size is within the margin. Agreement between methods doesn't show that they're right.", "quantities": [{"quantity": "the reaction's enthalpy at 298 K, in kJ/mol", "methods_and_checks": ["Single points, in Gaussian bases, on PBE0-D3(BJ) structures, with shared vibrational and spin–orbit terms. CCSD(T) is in a triple-zeta basis, with MP2's correction to quadruple zeta. A member may never have been made. The check that follows covers only the members that are marked as within it. On 30 measured transition metals' bond enthalpies (nearly all to F, Cl or methyl, and none of them to Zr or Hf), ωB97M-V is off by a mean of 18 kJ/mol (4.8%), and passes the marks that were set beforehand."], "members": [{"member": "Co(acac)(C2H4)2", "note": "The reaction energy by ωB97M(2) lies 48 kJ/mol outside the range of ωB97M-V, PBE0-D3(BJ) and r²SCAN-D4. Either side may be wrong, as where one determinant describes a species badly. The methods disagree on the spin of Co(acac)(C2H4)2: the singlet is lower in ωB97M(2). Every value is for the triplet. In ωB97M-V, Co(C2H4)2 is a mixture of spins (⟨S²⟩ is 0.91, against 0.75 for a pure doublet), and its energy isn't corrected for that. The DFT code warned of Co(C2H4)2 in CCSD(T) (failed full ci check), so that method's value is less sure.", "ωB97M-V": 340.6, "PBE0-D3(BJ)": 335.0, "r²SCAN-D4": 330.5, "ωB97M(2)": 282.9, "CCSD(T)": 336.4}, {"member": "Rh(acac)(C2H4)2", "note": "ωB97M-V's reaction energy is 30 kJ/mol below CCSD(T)'s 400 (both electronic), so the main value is unsure.", "ωB97M-V": 351.1, "PBE0-D3(BJ)": 351.1, "r²SCAN-D4": 374.9, "ωB97M(2)": 390.9, "CCSD(T)": 381.3}], "agreement": {"margin": 4.0, "all methods": {"on_each_member's_sign": {"agree": 2, "disagree": 0}, "on_each_pair's_order": {"agree": 1, "disagree": 0}}, "PBE0-D3(BJ) against ωB97M-V": {"on_each_member's_sign": {"agree": 2, "disagree": 0}, "on_each_pair's_order": {"agree": 1, "disagree": 0}, "mean_difference": -2.8, "mean_absolute_difference_as_percent_of_the_mean_size": 0.8, "mean_absolute_difference_in_changes_between_members_as_percent_of_their_mean_size": 53.3}, "r²SCAN-D4 against ωB97M-V": {"on_each_member's_sign": {"agree": 2, "disagree": 0}, "on_each_pair's_order": {"agree": 1, "disagree": 0}, "mean_difference": 6.85, "mean_absolute_difference_as_percent_of_the_mean_size": 4.9, "mean_absolute_difference_in_changes_between_members_as_percent_of_their_mean_size": 322.9}, "ωB97M(2) against ωB97M-V": {"on_each_member's_sign": {"agree": 2, "disagree": 0}, "on_each_pair's_order": {"agree": 1, "disagree": 0}, "mean_difference": -8.95, "mean_absolute_difference_as_percent_of_the_mean_size": 14.1, "mean_absolute_difference_in_changes_between_members_as_percent_of_their_mean_size": 928.6}, "CCSD(T) against ωB97M-V": {"on_each_member's_sign": {"agree": 2, "disagree": 0}, "on_each_pair's_order": {"agree": 1, "disagree": 0}, "mean_difference": 13.0, "mean_absolute_difference_as_percent_of_the_mean_size": 5.0, "mean_absolute_difference_in_changes_between_members_as_percent_of_their_mean_size": 327.6}}}]}